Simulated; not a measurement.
{"formula": "MoSCl3", "space_group": "C2/c", "property": "orbital make-up of the electronic states", "method": {"name": "r²SCAN+U+rVV10 (U = 2.7 eV on Mo), with Löwdin's projections of the states", "program": "our DFT code", "known_error": "In our tests on eleven compounds of Cr to Ni, VASP's U, which acts on other orbitals than our DFT code's, gave the d states 1 to 9 points more of the valence edge, in one made the lowest empty state another band's, and moved the d states' centre up by up to 0.4 eV and the anion's p down by up to 0.6 in the five where those were compared, while another choice of orbitals often changes a share by 10 to 60% of itself."}, "notes": ["Our DFT code projects the states on free atoms' orbitals, made orthogonal by Löwdin's method, and our own script averages over energy, so counts and shares are approximate.", "A shell's centre is the mean energy of the middle 80% of its filled states, over all its element's atoms, and its marks are the means around their 10% and 90% points. Its count includes its share of the bonds, so a formally empty shell has one too.", "Energies are from the valence-band top, and states are counted down to −17 eV. A shell may have gaps between its marks, so its centre is a mean and needn't be a level. Weight in a distant band can pull a mark far out, and the centre too.", "The U lowers the filled states of the shell that it acts on and raises the empty ones, so these figures depend on its size.", "The shares of the highest filled and the lowest empty state are means over any states that are degenerate with them. Those within 0.3 eV can differ, since a flatter band nearby can outweigh that state.", "The rest of the states lies in shells that aren't named, such as most elements' outer s, or in no orbital, as between the atoms. Most metals' empty p shells aren't projected on, so their neighbours' counts and shares take in part of that weight.", "The remaining notes are on the crystal's structure and ground state.", "r²SCAN+U+rVV10 can choose the wrong magnetic order, or give one to a crystal that really has none."], "caution": "The crystal's structure or ground state is in some doubt; see the notes after the results.", "structure": {"cell": {"a": 16.476, "b": 6.356, "c": 12.328, "beta": 132.03}, "sites": [["Mo", "8f", 0.0362, 0.101, 0.393], ["S", "8f", 0.0775, 0.3745, 0.2926], ["Cl", "8f", 0.0589, 0.2226, 0.0242], ["Cl", "8f", 0.1275, 0.098, 0.8308], ["Cl", "8f", 0.1976, 0.2201, 0.6213]], "relaxed_in": "r²SCAN+U+rVV10 (U = 2.7 eV on Mo)", "starting_structure": "a measured one from the Crystallography Open Database"}, "values": {"filled_shells": {"Mo 4d": {"electrons_per_atom": 4.6, "centre_eV": null, "lower_mark_eV": null, "upper_mark_eV": -0.5}, "S 3p": {"electrons_per_atom": 4.0, "centre_eV": -3.69, "lower_mark_eV": null, "upper_mark_eV": -0.9}, "Cl 3p": {"electrons_per_atom": 5.4, "centre_eV": -2.36, "lower_mark_eV": -4.4, "upper_mark_eV": -0.5}}, "shares_within_0.3_eV_of_the_valence_band_top_percent": {"Cl 3p": 67, "Mo 4d": 23, "S 3p": 9, "the rest": 1}, "shares_within_0.3_eV_of_the_conduction_band_bottom_percent": {"S 3p": 49, "Mo 4d": 39, "Cl 3p": 8, "the rest": 3}, "shares_of_the_highest_filled_state_percent": {"Cl 3p": 65, "Mo 4d": 21, "S 3p": 13, "the rest": 1}, "shares_of_the_lowest_empty_state_percent": {"S 3p": 49, "Mo 4d": 40, "Cl 3p": 8, "the rest": 3}}, "ground_state": {"method": "r²SCAN+U+rVV10", "program": "our DFT code", "energy_above_hull_meV_per_atom": 147, "magnetic_order": "antiferromagnetic"}, "notes_on_the_results": {"notes": ["Part of Mo 4d lies far down, among the s bands, which pull its lower mark down to −8.1 eV, and can pull its centre too, which comes out at −3.14 eV, so neither is given as a value.", "Part of S 3p lies far down, among the s bands, which pull its lower mark down to −7.3 eV, so that isn't given as a value.", "The remaining notes are on the crystal's structure and ground state.", "The electrons with a U may settle in several states, and this is the lowest that a search found in this cell.", "A U works against bonds between atoms of Mo or W, and favours moments in their place. In this crystal, atoms of Mo or W have moments, and their polyhedra share edges or faces. Not all such neighbours really bond. But if these do, their moments, their couplings and the gap may be false, and a form with shorter bonds may be more stable.", "The gap in r²SCAN+U+rVV10 may be too narrow, but a U on Mo or W can also open a gap in a crystal that is really a metal."]}, "run_times": {"this_property": ["Our DFT code, r²SCAN+U+rVV10 single point with density of states (40 atoms, 3×3×3 k-mesh, 210-point k-mesh for the density of states, spin-polarised): 5.1 min on 16 vCPUs (AMD EPYC)."]}}